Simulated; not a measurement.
{"formula": "GaSiSe3", "space_group": "C2/m", "property": "spin–orbit splittings at the band edges", "method": {"name": "r²SCAN with spin–orbit coupling", "program": "dft", "known_error": "In our tests on 11 semiconductors with no atom heavier than tellurium, r²SCAN's split-off energies were typically 5% under the measured ones (in Carrier and Wei, arXiv:cond-mat/0403409), while its gaps are usually too narrow, and its spin splittings have had only one test against measurement (Sakano et al., arXiv:1205.3005)."}, "notes": ["The bands, and so the gap, were made self-consistent with spin–orbit coupling, with no atom moved.", "The crystal has an inversion, which with time reversal keeps every level twofold, so no band's spins are split.", "Coordinates of k are in the reciprocal axes of the conventional cell.", "The remaining notes are on the crystal's structure and ground state.", "The gap in r²SCAN+rVV10 is typically 20 to 30% too narrow, by our tests."], "values": {"r²SCAN_gap_without_the_coupling_eV": 1.65, "r²SCAN_gap_with_the_coupling_eV": 1.64, "valence_top_at": "near k = (0.01, 0.16, 0)", "conduction_bottom_at": "near k = (0.29, 0.48, 0.06)", "valence_spin_splitting_meV": 0, "valence_spin_splitting_coefficient_α_eV_Å": 0, "conduction_spin_splitting_meV": 0, "conduction_spin_splitting_coefficient_α_eV_Å": 0}, "structure": {"cell": {"a": 14.112, "b": 3.594, "c": 9.752, "beta": 98.57}, "sites": [["Ga", "4i", 0.0775, 0, 0.4628], ["Si", "4i", 0.4118, 0, 0.2057], ["Se", "4i", 0.1332, 0, 0.9375], ["Se", "4i", 0.3232, 0, 0.3848], ["Se", "4i", 0.4253, 0, 0.7286]], "relaxed_in": "r²SCAN+rVV10", "starting_structure": "a calculated one from the Alexandria database"}, "ground_state": {"method": "r²SCAN+rVV10", "program": "dft", "energy_above_hull_meV_per_atom": 74, "magnetic_order": "none"}, "notes_on_the_results": {"notes": ["Without the coupling, neither edge is a threefold level that lies clear of the other bands, so no split-off energy is given."]}, "run_times": {"this_property": ["r²SCAN single point, 2 runs (10 atoms): 6 s (40 k-points) and 16 s (180 k-points) on 4 vCPUs (AMD EPYC).", "r²SCAN single point with band energies (10 atoms, 40 k-points, bands at 90 k-points): 7 s on 16 vCPUs (AMD EPYC).", "r²SCAN single point with band energies, 2 runs (10 atoms, 40 k-points): 6 s (bands at 15 k-points) and 16 s (bands at 38 k-points) on 4 vCPUs (AMD EPYC).", "r²SCAN+SOC single point with band energies (10 atoms, 40 k-points, with a search for the band edges over many further k-points): 15 s on 16 vCPUs (AMD EPYC).", "Together these used 8.8 vCPU-minutes."]}}